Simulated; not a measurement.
{"formula": "Sc4AlN3", "space_group": "P6_3/mmc", "property": "Bader charges", "method": {"name": "r²SCAN, with Bader's analysis of the density", "program": "our DFT code", "known_error": "In our tests on over 100 crystals, our DFT code's and VASP's mean charges of an element differed by 0.01 e in the median, and by about 0.3 e at most, in perchlorates, where our DFT code's match a calculation with all the electrons."}, "notes": ["Sites are numbered by element in the order of the structure's list, and are given only where an element's atoms differ by 0.05 e or more.", "A Bader charge is not an oxidation state: in a salt it's usually smaller, and in an alloy it also counts how the atoms share the space.", "Our own script averages the atoms' charges, and gives any maximum of the density on a bond between two like atoms of a non-metal or metalloid to those atoms.", "Electrons between the atoms, as in an electride, count as an atom's unless the density has a maximum there."], "values": {"mean_charges_e": {"Sc": 1.73, "Al": -1.15, "N": -1.92}, "charges_of_unlike_sites_e": {"Sc1": 1.64, "Sc2": 1.82}, "mean_basin_volumes_Å3": {"Sc": 9.7, "Al": 28.4, "N": 14.2}}, "structure": {"cell": {"a": 3.194, "c": 24.895}, "sites": [["Sc", "4e", 0, 0, 0.1524], ["Sc", "4f", "1/3", "2/3", 0.0507], ["Al", "2c", "1/3", "2/3", 0.25], ["N", "2a", 0, 0, 0], ["N", "4f", "1/3", "2/3", 0.6063]], "relaxed_in": "r²SCAN", "starting_structure": "a calculated one, made by putting other elements into a structure from the Materials Project or the Crystallography Open Database and relaxing it with the learned potential PET-OMat"}, "ground_state": {"method": "r²SCAN", "program": "our DFT code", "energy_above_hull_meV_per_atom": 38, "magnetic_order": "none"}, "run_times": {"this_property": ["Our DFT code, r²SCAN single point with Bader charges (16 atoms, 512 k-points): 44 s on 4 vCPUs (Intel Xeon)."]}}